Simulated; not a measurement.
{"series": "insertion in a surface bond, as the face changes (reaction: GeCl₂(g) + H* → GeHCl₂*; crystal: Si; cover of the other sites: H; at a surface Si atom)", "what_changes": "the face", "about": "These values are gathered from the members' own records, and the series may have further members that aren't given here. A pair of members is compared in the methods that have both. The methods disagree on it if two put it in opposite orders, each by more than any stated margin, and it's otherwise too close to tell if one is within that margin. Signs are counted likewise. A percentage is null where the mean size is within the margin. Agreement between methods doesn't show that they're right.", "quantities": [{"quantity": "the barrier from the lowest earlier minimum on the surface to the saddle, in eV", "methods_and_checks": ["Plane-wave PAW DFT on slabs in the DFT code, with no zero-point terms. A learned potential proposed the structures, r²SCAN+rVV10 converged them, and any other method is a single point on those. This sort of step hasn't been checked against measurements. Where 17 of our saddles' energies from the gas were set against experiments, mostly for small molecules on silicon and metals, r²SCAN+rVV10 was off by 0.38 eV on average (70% of their mean size), and too low in 16. On the same structures the error was 0.30 eV (55%) in rev-vdW-DF2, 0.28 eV (51%) in RPBE. RPBE has no dispersion term, so can put a state that dispersion binds, as it does a large adsorbed molecule, far too high. The methods' agreement is therefore also counted without it. A value “on a cluster” is a hybrid's on the slab, corrected to the named method on a cluster that is cut from it, and so isn't independent of that hybrid's."], "members": [{"member": "(110)", "r²SCAN+rVV10": 1.25, "CCSD(T) on a cluster": 1.37, "HSE06-D3(BJ)": 1.29, "rev-vdW-DF2": 1.36, "RPBE": 1.45, "ωB97M-V": 1.45}, {"member": "(111)", "r²SCAN+rVV10": 1.03, "CCSD(T) on a cluster": 1.13, "HSE06-D3(BJ)": 1.09, "rev-vdW-DF2": 1.16, "RPBE": 1.29, "ωB97M-V": 1.22}], "agreement": {"margin": 0.03, "all methods but CCSD(T) on a cluster and RPBE": {"on_each_member's_sign": {"agree": 2, "disagree": 0}, "on_each_pair's_order": {"agree": 1, "disagree": 0}}, "all methods": {"on_each_member's_sign": {"agree": 2, "disagree": 0}, "on_each_pair's_order": {"agree": 1, "disagree": 0}}, "HSE06-D3(BJ) against r²SCAN+rVV10": {"on_each_member's_sign": {"agree": 2, "disagree": 0}, "on_each_pair's_order": {"agree": 1, "disagree": 0}, "mean_difference": 0.05, "mean_absolute_difference_as_percent_of_the_mean_size": 4.4, "mean_absolute_difference_in_changes_between_members_as_percent_of_their_mean_size": 9.1}, "rev-vdW-DF2 against r²SCAN+rVV10": {"on_each_member's_sign": {"agree": 2, "disagree": 0}, "on_each_pair's_order": {"agree": 1, "disagree": 0}, "mean_difference": 0.12, "mean_absolute_difference_as_percent_of_the_mean_size": 10.5, "mean_absolute_difference_in_changes_between_members_as_percent_of_their_mean_size": 9.1}, "ωB97M-V against r²SCAN+rVV10": {"on_each_member's_sign": {"agree": 2, "disagree": 0}, "on_each_pair's_order": {"agree": 1, "disagree": 0}, "mean_difference": 0.195, "mean_absolute_difference_as_percent_of_the_mean_size": 17.1, "mean_absolute_difference_in_changes_between_members_as_percent_of_their_mean_size": 4.5}, "CCSD(T) on a cluster against r²SCAN+rVV10": {"on_each_member's_sign": {"agree": 2, "disagree": 0}, "on_each_pair's_order": {"agree": 1, "disagree": 0}, "mean_difference": 0.11, "mean_absolute_difference_as_percent_of_the_mean_size": 9.6, "mean_absolute_difference_in_changes_between_members_as_percent_of_their_mean_size": 9.1}, "RPBE against r²SCAN+rVV10": {"on_each_member's_sign": {"agree": 2, "disagree": 0}, "on_each_pair's_order": {"agree": 1, "disagree": 0}, "mean_difference": 0.23, "mean_absolute_difference_as_percent_of_the_mean_size": 20.2, "mean_absolute_difference_in_changes_between_members_as_percent_of_their_mean_size": 27.3}}}, {"quantity": "the largest rise on the whole way from the reactants to the products, any desorption included, in eV", "methods_and_checks": ["Plane-wave PAW DFT on slabs in the DFT code, with no zero-point terms. A learned potential proposed the structures, r²SCAN+rVV10 converged them, and any other method is a single point on those. This sort of step hasn't been checked against measurements. Where 17 of our saddles' energies from the gas were set against experiments, mostly for small molecules on silicon and metals, r²SCAN+rVV10 was off by 0.38 eV on average (70% of their mean size), and too low in 16. On the same structures the error was 0.30 eV (55%) in rev-vdW-DF2, 0.28 eV (51%) in RPBE. RPBE has no dispersion term, so can put a state that dispersion binds, as it does a large adsorbed molecule, far too high. The methods' agreement is therefore also counted without it. A value “on a cluster” is a hybrid's on the slab, corrected to the named method on a cluster that is cut from it, and so isn't independent of that hybrid's."], "members": [{"member": "(110)", "r²SCAN+rVV10": 1.25, "CCSD(T) on a cluster": 1.37, "HSE06-D3(BJ)": 1.29, "rev-vdW-DF2": 1.36, "RPBE": 1.54, "ωB97M-V": 1.45}, {"member": "(111)", "r²SCAN+rVV10": 1.03, "CCSD(T) on a cluster": 1.13, "HSE06-D3(BJ)": 1.09, "rev-vdW-DF2": 1.16, "RPBE": 1.38, "ωB97M-V": 1.22}], "agreement": {"margin": 0.03, "all methods but CCSD(T) on a cluster and RPBE": {"on_each_member's_sign": {"agree": 2, "disagree": 0}, "on_each_pair's_order": {"agree": 1, "disagree": 0}}, "all methods": {"on_each_member's_sign": {"agree": 2, "disagree": 0}, "on_each_pair's_order": {"agree": 1, "disagree": 0}}, "HSE06-D3(BJ) against r²SCAN+rVV10": {"on_each_member's_sign": {"agree": 2, "disagree": 0}, "on_each_pair's_order": {"agree": 1, "disagree": 0}, "mean_difference": 0.05, "mean_absolute_difference_as_percent_of_the_mean_size": 4.4, "mean_absolute_difference_in_changes_between_members_as_percent_of_their_mean_size": 9.1}, "rev-vdW-DF2 against r²SCAN+rVV10": {"on_each_member's_sign": {"agree": 2, "disagree": 0}, "on_each_pair's_order": {"agree": 1, "disagree": 0}, "mean_difference": 0.12, "mean_absolute_difference_as_percent_of_the_mean_size": 10.5, "mean_absolute_difference_in_changes_between_members_as_percent_of_their_mean_size": 9.1}, "ωB97M-V against r²SCAN+rVV10": {"on_each_member's_sign": {"agree": 2, "disagree": 0}, "on_each_pair's_order": {"agree": 1, "disagree": 0}, "mean_difference": 0.195, "mean_absolute_difference_as_percent_of_the_mean_size": 17.1, "mean_absolute_difference_in_changes_between_members_as_percent_of_their_mean_size": 4.5}, "CCSD(T) on a cluster against r²SCAN+rVV10": {"on_each_member's_sign": {"agree": 2, "disagree": 0}, "on_each_pair's_order": {"agree": 1, "disagree": 0}, "mean_difference": 0.11, "mean_absolute_difference_as_percent_of_the_mean_size": 9.6, "mean_absolute_difference_in_changes_between_members_as_percent_of_their_mean_size": 9.1}, "RPBE against r²SCAN+rVV10": {"on_each_member's_sign": {"agree": 2, "disagree": 0}, "on_each_pair's_order": {"agree": 1, "disagree": 0}, "mean_difference": 0.32, "mean_absolute_difference_as_percent_of_the_mean_size": 28.1, "mean_absolute_difference_in_changes_between_members_as_percent_of_their_mean_size": 27.3}}}, {"quantity": "the saddle's energy from the gas, in eV", "methods_and_checks": ["Plane-wave PAW DFT on slabs in the DFT code, with no zero-point terms. A learned potential proposed the structures, r²SCAN+rVV10 converged them, and any other method is a single point on those. This sort of step hasn't been checked against measurements. Where 17 of our saddles' energies from the gas were set against experiments, mostly for small molecules on silicon and metals, r²SCAN+rVV10 was off by 0.38 eV on average (70% of their mean size), and too low in 16. On the same structures the error was 0.30 eV (55%) in rev-vdW-DF2, 0.28 eV (51%) in RPBE. RPBE has no dispersion term, so can put a state that dispersion binds, as it does a large adsorbed molecule, far too high. The methods' agreement is therefore also counted without it. A value “on a cluster” is a hybrid's on the slab, corrected to the named method on a cluster that is cut from it, and so isn't independent of that hybrid's."], "members": [{"member": "(110)", "r²SCAN+rVV10": 0.73, "CCSD(T) on a cluster": 0.92, "HSE06-D3(BJ)": 0.62, "rev-vdW-DF2": 0.87, "RPBE": 1.54, "ωB97M-V": 0.99}, {"member": "(111)", "r²SCAN+rVV10": 0.62, "CCSD(T) on a cluster": 0.78, "HSE06-D3(BJ)": 0.5, "rev-vdW-DF2": 0.76, "RPBE": 1.38, "ωB97M-V": 0.86}], "agreement": {"margin": 0.03, "all methods but CCSD(T) on a cluster and RPBE": {"on_each_member's_sign": {"agree": 2, "disagree": 0}, "on_each_pair's_order": {"agree": 1, "disagree": 0}}, "all methods": {"on_each_member's_sign": {"agree": 2, "disagree": 0}, "on_each_pair's_order": {"agree": 1, "disagree": 0}}, "HSE06-D3(BJ) against r²SCAN+rVV10": {"on_each_member's_sign": {"agree": 2, "disagree": 0}, "on_each_pair's_order": {"agree": 1, "disagree": 0}, "mean_difference": -0.115, "mean_absolute_difference_as_percent_of_the_mean_size": 17.0, "mean_absolute_difference_in_changes_between_members_as_percent_of_their_mean_size": 9.1}, "rev-vdW-DF2 against r²SCAN+rVV10": {"on_each_member's_sign": {"agree": 2, "disagree": 0}, "on_each_pair's_order": {"agree": 1, "disagree": 0}, "mean_difference": 0.14, "mean_absolute_difference_as_percent_of_the_mean_size": 20.7, "mean_absolute_difference_in_changes_between_members_as_percent_of_their_mean_size": 0.0}, "ωB97M-V against r²SCAN+rVV10": {"on_each_member's_sign": {"agree": 2, "disagree": 0}, "on_each_pair's_order": {"agree": 1, "disagree": 0}, "mean_difference": 0.25, "mean_absolute_difference_as_percent_of_the_mean_size": 37.0, "mean_absolute_difference_in_changes_between_members_as_percent_of_their_mean_size": 18.2}, "CCSD(T) on a cluster against r²SCAN+rVV10": {"on_each_member's_sign": {"agree": 2, "disagree": 0}, "on_each_pair's_order": {"agree": 1, "disagree": 0}, "mean_difference": 0.175, "mean_absolute_difference_as_percent_of_the_mean_size": 25.9, "mean_absolute_difference_in_changes_between_members_as_percent_of_their_mean_size": 27.3}, "RPBE against r²SCAN+rVV10": {"on_each_member's_sign": {"agree": 2, "disagree": 0}, "on_each_pair's_order": {"agree": 1, "disagree": 0}, "mean_difference": 0.785, "mean_absolute_difference_as_percent_of_the_mean_size": 116.3, "mean_absolute_difference_in_changes_between_members_as_percent_of_their_mean_size": 45.5}}}, {"quantity": "the adsorption energy, in eV", "methods_and_checks": ["Plane-wave PAW DFT on slabs in the DFT code, with no zero-point terms. A learned potential proposed the structures, r²SCAN+rVV10 converged them, and any other method is a single point on those. This sort of step hasn't been checked against measurements. Where 17 of our saddles' energies from the gas were set against experiments, mostly for small molecules on silicon and metals, r²SCAN+rVV10 was off by 0.38 eV on average (70% of their mean size), and too low in 16. On the same structures the error was 0.30 eV (55%) in rev-vdW-DF2, 0.28 eV (51%) in RPBE. RPBE has no dispersion term, so can put a state that dispersion binds, as it does a large adsorbed molecule, far too high. The methods' agreement is therefore also counted without it. A value “on a cluster” is a hybrid's on the slab, corrected to the named method on a cluster that is cut from it, and so isn't independent of that hybrid's."], "members": [{"member": "(110)", "r²SCAN+rVV10": -0.52, "CCSD(T) on a cluster": -0.45, "HSE06-D3(BJ)": -0.66, "rev-vdW-DF2": -0.49, "RPBE": 0.09, "ωB97M-V": -0.46}, {"member": "(111)", "r²SCAN+rVV10": -0.42, "CCSD(T) on a cluster": -0.35, "HSE06-D3(BJ)": -0.59, "rev-vdW-DF2": -0.4, "RPBE": 0.09, "ωB97M-V": -0.35}], "agreement": {"margin": 0.03, "all methods but CCSD(T) on a cluster and RPBE": {"on_each_member's_sign": {"agree": 2, "disagree": 0}, "on_each_pair's_order": {"agree": 1, "disagree": 0}}, "all methods": {"on_each_member's_sign": {"agree": 0, "disagree": 2}, "on_each_pair's_order": {"agree": 0, "disagree": 0, "too_close_to_tell": 1}}, "HSE06-D3(BJ) against r²SCAN+rVV10": {"on_each_member's_sign": {"agree": 2, "disagree": 0}, "on_each_pair's_order": {"agree": 1, "disagree": 0}, "mean_difference": -0.155, "mean_absolute_difference_as_percent_of_the_mean_size": 33.0, "mean_absolute_difference_in_changes_between_members_as_percent_of_their_mean_size": 30.0}, "rev-vdW-DF2 against r²SCAN+rVV10": {"on_each_member's_sign": {"agree": 2, "disagree": 0}, "on_each_pair's_order": {"agree": 1, "disagree": 0}, "mean_difference": 0.025, "mean_absolute_difference_as_percent_of_the_mean_size": 5.3, "mean_absolute_difference_in_changes_between_members_as_percent_of_their_mean_size": 10.0}, "ωB97M-V against r²SCAN+rVV10": {"on_each_member's_sign": {"agree": 2, "disagree": 0}, "on_each_pair's_order": {"agree": 1, "disagree": 0}, "mean_difference": 0.065, "mean_absolute_difference_as_percent_of_the_mean_size": 13.8, "mean_absolute_difference_in_changes_between_members_as_percent_of_their_mean_size": 10.0}, "CCSD(T) on a cluster against r²SCAN+rVV10": {"on_each_member's_sign": {"agree": 2, "disagree": 0}, "on_each_pair's_order": {"agree": 1, "disagree": 0}, "mean_difference": 0.07, "mean_absolute_difference_as_percent_of_the_mean_size": 14.9, "mean_absolute_difference_in_changes_between_members_as_percent_of_their_mean_size": 0.0}, "RPBE against r²SCAN+rVV10": {"on_each_member's_sign": {"agree": 0, "disagree": 2}, "on_each_pair's_order": {"agree": 0, "disagree": 0, "too_close_to_tell": 1}, "mean_difference": 0.56, "mean_absolute_difference_as_percent_of_the_mean_size": 119.1, "mean_absolute_difference_in_changes_between_members_as_percent_of_their_mean_size": 100.0}}}, {"quantity": "the reaction energy, in eV", "methods_and_checks": ["Plane-wave PAW DFT on slabs in the DFT code, with no zero-point terms. A learned potential proposed the structures, r²SCAN+rVV10 converged them, and any other method is a single point on those. This sort of step hasn't been checked against measurements. Where 17 of our saddles' energies from the gas were set against experiments, mostly for small molecules on silicon and metals, r²SCAN+rVV10 was off by 0.38 eV on average (70% of their mean size), and too low in 16. On the same structures the error was 0.30 eV (55%) in rev-vdW-DF2, 0.28 eV (51%) in RPBE. RPBE has no dispersion term, so can put a state that dispersion binds, as it does a large adsorbed molecule, far too high. The methods' agreement is therefore also counted without it. A value “on a cluster” is a hybrid's on the slab, corrected to the named method on a cluster that is cut from it, and so isn't independent of that hybrid's."], "members": [{"member": "(110)", "r²SCAN+rVV10": -0.94, "CCSD(T) on a cluster": -0.91, "HSE06-D3(BJ)": -1.09, "rev-vdW-DF2": -0.62, "RPBE": 0.02, "ωB97M-V": -0.82}, {"member": "(111)", "r²SCAN+rVV10": -0.97, "CCSD(T) on a cluster": -0.96, "HSE06-D3(BJ)": -1.16, "rev-vdW-DF2": -0.67, "RPBE": -0.04, "ωB97M-V": -0.87}], "agreement": {"margin": 0.03, "all methods but CCSD(T) on a cluster and RPBE": {"on_each_member's_sign": {"agree": 2, "disagree": 0}, "on_each_pair's_order": {"agree": 0, "disagree": 0, "too_close_to_tell": 1}}, "all methods": {"on_each_member's_sign": {"agree": 1, "disagree": 0, "too_close_to_tell": 1}, "on_each_pair's_order": {"agree": 0, "disagree": 0, "too_close_to_tell": 1}}, "HSE06-D3(BJ) against r²SCAN+rVV10": {"on_each_member's_sign": {"agree": 2, "disagree": 0}, "on_each_pair's_order": {"agree": 0, "disagree": 0, "too_close_to_tell": 1}, "mean_difference": -0.17, "mean_absolute_difference_as_percent_of_the_mean_size": 17.8, "mean_absolute_difference_in_changes_between_members_as_percent_of_their_mean_size": 133.3}, "rev-vdW-DF2 against r²SCAN+rVV10": {"on_each_member's_sign": {"agree": 2, "disagree": 0}, "on_each_pair's_order": {"agree": 0, "disagree": 0, "too_close_to_tell": 1}, "mean_difference": 0.31, "mean_absolute_difference_as_percent_of_the_mean_size": 32.5, "mean_absolute_difference_in_changes_between_members_as_percent_of_their_mean_size": 66.7}, "ωB97M-V against r²SCAN+rVV10": {"on_each_member's_sign": {"agree": 2, "disagree": 0}, "on_each_pair's_order": {"agree": 0, "disagree": 0, "too_close_to_tell": 1}, "mean_difference": 0.11, "mean_absolute_difference_as_percent_of_the_mean_size": 11.5, "mean_absolute_difference_in_changes_between_members_as_percent_of_their_mean_size": 66.7}, "CCSD(T) on a cluster against r²SCAN+rVV10": {"on_each_member's_sign": {"agree": 2, "disagree": 0}, "on_each_pair's_order": {"agree": 0, "disagree": 0, "too_close_to_tell": 1}, "mean_difference": 0.02, "mean_absolute_difference_as_percent_of_the_mean_size": 2.1, "mean_absolute_difference_in_changes_between_members_as_percent_of_their_mean_size": 66.7}, "RPBE against r²SCAN+rVV10": {"on_each_member's_sign": {"agree": 1, "disagree": 0, "too_close_to_tell": 1}, "on_each_pair's_order": {"agree": 0, "disagree": 0, "too_close_to_tell": 1}, "mean_difference": 0.945, "mean_absolute_difference_as_percent_of_the_mean_size": 99.0, "mean_absolute_difference_in_changes_between_members_as_percent_of_their_mean_size": 100.0}}}]}